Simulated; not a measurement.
{"formula": "CuCr(PO4)2", "space_group": "P2_1/m", "property": "orbital make-up of the electronic states", "method": {"name": "r²SCAN+U (U = 3 eV on Cu and 1 eV on Cr), with Löwdin's projections of the states", "program": "our DFT code", "known_error": "In our tests on eleven compounds of Cr to Ni, VASP's U, which acts on other orbitals than our DFT code's, gave the d states 1 to 9 points more of the valence edge, in one made the lowest empty state another band's, and moved the d states' centre up by up to 0.4 eV and the anion's p down by up to 0.6 in the five where those were compared, while another choice of orbitals often changes a share by 10 to 60% of itself."}, "notes": ["Our DFT code projects the states on free atoms' orbitals, made orthogonal by Löwdin's method, and our own script averages over energy, so counts and shares are approximate.", "A shell's centre is the mean energy of the middle 80% of its filled states, over all its element's atoms, and its marks are the means around their 10% and 90% points. Its count includes its share of the bonds, so a formally empty shell has one too.", "What a shell has below the lowest energy that is counted, as in the 2s bands of N, O and F, is left out, so its count can be short.", "Energies are from the valence-band top, and states are counted down to −12 eV. A shell may have gaps between its marks, so its centre is a mean and needn't be a level. Weight in a distant band can pull a mark far out, and the centre too.", "The U lowers the filled states of the shell that it acts on and raises the empty ones, so these figures depend on its size.", "The shares of the highest filled and the lowest empty state are means over any states that are degenerate with them. Those within 0.3 eV can differ, since a flatter band nearby can outweigh that state.", "The rest of the states lies in shells that aren't named, such as most elements' outer s, or in no orbital, as between the atoms. Most metals' empty p shells aren't projected on, so their neighbours' counts and shares take in part of that weight.", "The remaining notes are on the crystal's structure and ground state.", "In our tests on ten oxides and oxychlorides of divalent Cu, the gap in r²SCAN with a U missed measured ones by 0.4 eV on average, and was from 1.0 too narrow to 0.4 too wide.", "r²SCAN+U can choose the wrong magnetic order, or give one to a crystal that really has none."], "caution": "The crystal's structure or ground state is in some doubt; see the notes after the results.", "values": {"filled_shells": {"Cu 3d": {"electrons_per_atom": 9.1, "centre_eV": -3.35, "lower_mark_eV": -5.7, "upper_mark_eV": -1.3}, "Cr 3d": {"electrons_per_atom": 3.9, "centre_eV": -3.27, "lower_mark_eV": -6.6, "upper_mark_eV": -0.6}, "P 3p": {"electrons_per_atom": 1.0, "centre_eV": -5.64, "lower_mark_eV": -6.9, "upper_mark_eV": -2.5}, "O 2p": {"electrons_per_atom": 5.0, "centre_eV": -3.5, "lower_mark_eV": -7.0, "upper_mark_eV": -0.9}}, "shares_within_0.3_eV_of_the_valence_band_top_percent": {"O 2p": 64, "Cr 3d": 27, "Cu 3d": 6, "the rest": 3}, "shares_within_0.3_eV_of_the_conduction_band_bottom_percent": {"Cr 3d": 54, "O 2p": 41, "Cu 3d": 1, "P 3p": 1, "the rest": 3}, "shares_of_the_highest_filled_state_percent": {"O 2p": 64, "Cr 3d": 29, "Cu 3d": 4, "the rest": 3}, "shares_of_the_lowest_empty_state_percent": {"Cr 3d": 54, "O 2p": 38, "Cu 3d": 2, "P 3p": 2, "the rest": 4}}, "structure": {"cell": {"a": 4.742, "b": 5.759, "c": 9.742, "beta": 92.59}, "sites": [["Cu", "2e", 0.0928, 0.25, 0.2159], ["Cr", "2e", 0.4422, 0.25, 0.7201], ["P", "2e", 0.5912, 0.25, 0.4114], ["P", "2e", 0.8884, 0.25, 0.904], ["O", "2e", 0.1964, 0.25, 0.8707], ["O", "2e", 0.2741, 0.25, 0.3903], ["O", "2e", 0.6802, 0.25, 0.5629], ["O", "2e", 0.8533, 0.25, 0.0565], ["O", "4f", 0.2851, 0.5513, 0.1711], ["O", "4f", 0.2768, 0.5337, 0.6619]], "relaxed_in": "r²SCAN+U (U = 3 eV on Cu and 1 eV on Cr)", "starting_structure": "a calculated one from the Alexandria database"}, "ground_state": {"method": "r²SCAN+U", "program": "our DFT code", "energy_above_hull_meV_per_atom": 64, "magnetic_order": "antiferromagnetic"}, "notes_on_the_results": {"notes": ["The remaining notes are on the crystal's structure and ground state.", "The electrons with a U may settle in several states, and this is the lowest that a search found in this cell."]}, "run_times": {"this_property": ["Our DFT code, r²SCAN+U single point with density of states (48 atoms, 45 k-points, 360-point k-mesh for the density of states, spin-polarised): 2.3 min on 16 vCPUs (AMD EPYC)."]}}